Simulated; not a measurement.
{"formula": "NbFeRuAl", "space_group": "F-43m", "property": "relaxed structure and formation energy", "method": {"name": "r²SCAN", "program": "dft", "known_error": "On alloys and other crystals with few anions or none in our tests, it missed measured formation enthalpies by 0.05 eV per atom and volumes by 1.5% on average."}, "notes": ["A learned potential took the relaxation's first steps, and DFT finished it. No distortion of lower symmetry was looked for, except any that an order of spins or orbitals brings, so the crystal may be unstable against one.", "The hull is built from a list of measured and predicted phases of these elements, in the same method. Most of those were relaxed by a learned potential and then loosely by DFT, which in a few left the potential's cell as it was.", "In our tests the cohesive energies of 22 transition metals missed by 0.4 eV per atom on average, and a compound carries its elements' errors in proportion.", "Our list of phases has no other structure of this formula, so none was compared.", "r²SCAN puts the magnetic metals Cr, Fe and Co too low in energy beside many of their compounds, so one that has been made can seem unstable, most of all where that element is among its competing phases. In our tests, the formation energies of CoSb, Co₂P, Zr₂Co, HfCo₂, FeGe, FeSi and Cr₃Si lay about 0.1 to 0.2 eV per atom above measured ones, but those of Pt's alloys with Cr or Fe (CrPt₃, FePt, FePt₃ and Fe₃Pt) lay about as far below.", "In an intermetallic compound, boride, carbide or silicide of a transition metal, the gap in r²SCAN can be too wide as well as too narrow."], "caution": "Some of these results are doubtful; see the notes after them.", "values": {"formation_energy_eV_per_atom": -0.457, "energy_above_hull_meV_per_atom": 36, "cohesive_energy_eV_per_atom": 5.7, "band_gap_eV": 0.19, "gap_is_direct": false, "least_direct_gap_eV": 0.25, "density_g_per_cm3": 8.38, "volume_Å3_per_atom": 13.72, "magnetic_order": "none", "dimensions_of_bonding": 3, "is_polar": false, "nearest_neighbours_Å": {"Fe–Al": 2.61, "Nb–Fe": 2.61, "Nb–Ru": 2.61}, "neighbours": {"Nb": "4 Fe at 2.61 Å, 4 Ru at 2.61 Å and 6 Al at 3.02 Å", "Fe": "4 Nb at 2.61 Å, 4 Al at 2.61 Å and 6 Ru at 3.02 Å", "Ru": "4 Nb at 2.61 Å, 4 Al at 2.61 Å and 6 Fe at 3.02 Å", "Al": "4 Fe at 2.61 Å, 4 Ru at 2.61 Å and 6 Nb at 3.02 Å"}, "lowest_mixture_of_other_formulas": [{"formula": "Ru2NbAl", "space_group": "Fm-3m", "share_of_atoms": 0.5, "formation_energy_eV_per_atom": -0.749, "structure_is_from": "the Materials Project"}, {"formula": "Nb2Fe3Al", "space_group": "P6_3/mmc", "share_of_atoms": 0.25, "formation_energy_eV_per_atom": -0.202, "structure_is_from": "Alexandria"}, {"formula": "Fe5Al", "space_group": "C2/m", "share_of_atoms": 0.125, "formation_energy_eV_per_atom": -0.138, "structure_is_by_analogy": true}, {"formula": "Nb2FeAl3", "space_group": "P6_3/mmc", "share_of_atoms": 0.125, "formation_energy_eV_per_atom": -0.408, "structure_is_from": "Alexandria"}], "energy_above_that_mixture_meV_per_atom": 36}, "structure": {"cell": {"a": 6.032}, "sites": [["Nb", "4a", 0, 0, 0], ["Fe", "4c", 0.25, 0.25, 0.25], ["Ru", "4d", 0.75, 0.75, 0.75], ["Al", "4b", 0.5, 0.5, 0.5]], "relaxed_in": "r²SCAN", "before_relaxation": {"source": "a calculated one from the Open Quantum Materials Database", "space_group": "F-43m", "cell": {"a": 6.067}, "sites": [["Nb", "4a", 0, 0, 0], ["Fe", "4c", 0.25, 0.25, 0.25], ["Ru", "4d", 0.75, 0.75, 0.75], ["Al", "4b", 0.5, 0.5, 0.5]]}}, "notes_on_the_results": {"notes": ["With a gap as narrow as this crystal's, r²SCAN can put the wrong valley lowest, as it does in Ge.", "The formation energy is relative to bcc Nb, ferromagnetic bcc Fe, hcp Ru and fcc Al.", "No lower state came from starting with parallel or opposed spins.", "The band gap is indirect, from Γ to X. The least direct gap lies at X."]}, "run_times": {"relaxation_and_ground_state": ["The learned potential PET-OMat, first guess at the structure, which DFT may not use (4 atoms): 8 s on 4 vCPUs (Intel Xeon).", "r²SCAN single point, 8 runs: from 1 s (4 atoms, 6×6×6 k-mesh, light settings) to 39 s (8 atoms, 256 k-points, spin-polarised, light settings) on 4 vCPUs, summing to 82 s.", "r²SCAN relaxation, 3 runs (4 atoms): from 20 s (7×7×7 k-mesh, 4 steps) to 2.2 min (9×9×9 k-mesh, spin-polarised, 8 steps) on 4 vCPUs, summing to 3.3 min.", "r²SCAN relaxation, 4 runs (8 atoms, spin-polarised): from 46 s (338 k-points, 8 steps) to 90 s (294 k-points, 10 steps) on 16 vCPUs, summing to 4.6 min.", "r²SCAN single point with band energies, 3 runs (4 atoms, 432 k-points): from 2 s (bands at 6 k-points) to 7 s (bands at 84 k-points) on 4 vCPUs, summing to 13 s.", "Together these used 94 vCPU-minutes."]}}